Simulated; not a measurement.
{"formula": "C9H10BrNO", "space_group": "Cc", "property": "band gap", "method": {"name": "HSE06, without phonons or spin–orbit coupling, but for the values that name the coupling", "program": "dft", "known_error": "In our tests on crystals of molecules or rare-gas atoms, HSE06's gap was 2 to 4.6 eV narrower than our G₀W₀'s and 3.8 narrower than one measured band gap, though 0.3 above one edge of absorption."}, "notes": ["Coordinates of k are in the reciprocal axes of the conventional cell."], "structure": {"cell": {"a": 22.227, "b": 5.827, "c": 7.222, "beta": 107.22}, "sites": [["C", "4a", 0, 0.036, 0], ["C", "4a", 0.022, 0.4537, 0.8454], ["C", "4a", 0.06, 0.0843, 0.9886], ["C", "4a", 0.0701, 0.2933, 0.9108], ["C", "4a", 0.27, 0.1619, 0.5915], ["C", "4a", 0.2836, 0.314, 0.4371], ["C", "4a", 0.3892, 0.3684, 0.4557], ["C", "4a", 0.4507, 0.3068, 0.4355], ["C", "4a", 0.4624, 0.0971, 0.3573], ["H", "4a", 0.0313, 0.3849, 0.2845], ["H", "4a", 0.098, 0.0386, 0.5382], ["H", "4a", 0.2229, 0.2056, 0.6012], ["H", "4a", 0.2447, 0.2959, 0.3028], ["H", "4a", 0.2693, -0.0183, 0.5471], ["H", "4a", 0.2867, 0.4941, 0.4831], ["H", "4a", 0.3301, 0.043, 0.8249], ["H", "4a", 0.3863, 0.4639, 0.021], ["H", "4a", 0.4245, 0.0264, 0.8058], ["H", "4a", 0.4911, 0.3734, 0.0601], ["O", "4a", 0.3161, 0.1974, 0.7713], ["N", "4a", 0.3411, 0.2393, 0.4004], ["Br", "4a", 0.1508, 0.3596, 0.8853]], "relaxed_in": "r²SCAN+rVV10", "starting_structure": "a measured one from the Crystallography Open Database"}, "values": {"band_gap_eV": 4.1, "gap_type": "direct", "valence_top_at": "Γ", "conduction_bottom_at": "Γ", "least_direct_gap_eV": 4.1, "band_gap_with_spin_orbit_eV": 4.09}, "ground_state": {"method": "r²SCAN+rVV10", "program": "dft", "energy_above_hull_meV_per_atom": 261, "band_gap_eV": 3.15, "magnetic_order": "none"}, "notes_on_the_results": {"notes": ["The valence bands are as high at a point near k = (0.35, 0, −0.41), to within 0.01 eV.", "The gap with spin–orbit coupling is HSE06's, less the 0.01 eV that the coupling takes from the gap in r²SCAN on this structure.", "The remaining notes are on the crystal's structure and ground state.", "Its volume ends 5% smaller than in the measured structure from which it began. The calculation leaves out thermal and zero-point expansion."]}, "run_times": {"this_property": ["HSE06 single point with band energies (44 atoms, 15 k-points, bands at 6 k-points): 29 s on 16 vCPUs (AMD EPYC).", "r²SCAN single point (44 atoms, 24 k-points): 14 s on 4 vCPUs (AMD EPYC).", "r²SCAN single point (44 atoms, 100 k-points): 15 s on 16 vCPUs (AMD EPYC).", "r²SCAN single point with band energies, 3 runs (44 atoms, 24 k-points): from 9 s (bands at 10 k-points) to 12 s (bands at 41 k-points) on 16 vCPUs (AMD EPYC), summing to 31 s.", "r²SCAN+SOC single point with band energies (44 atoms, 24 k-points, with a search for the band edges over many further k-points): 1.9 min on 16 vCPUs (AMD EPYC).", "Together these used 52 vCPU-minutes.", "Of these, the runs added for a study of the band edges with spin–orbit coupling (methods run: r²SCAN, r²SCAN+SOC) used 44 vCPU-minutes.", "A calculation may also rest on runs that weren't added for it."]}}